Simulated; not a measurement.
{"reaction": "AlH2(iBu) → AlH + isobutane", "what": "Reductive elimination of H–iBu from dihydrido(isobutyl)aluminium, in the gas", "ligands": {"iBu": "isobutyl"}, "about": "Each species is calculated as one uncharged molecule in vacuum, in its lowest form found, whatever its form in a real solid, liquid or vapour. Molecules are chosen to fill series, and some have never been made.", "series": ["Reductive elimination of H–iBu from MH2(iBu), in the gas", "Reductive elimination of H–X from AlH2X, in the gas"], "method": {"program": "The DFT code, in Gaussian basis sets, with all electrons and scalar relativity (X2C).", "structures": "Shapes, conformers and spins were searched with the learned potential OrbMol-v2. The lowest few of each spin were then relaxed in PBE0-D3(BJ), which also gave the harmonic vibrations. That used x2c-TZVPPall on C and H, and the energies' basis on other atoms.", "energies": "Single points on those structures, each with a search for lower electronic states, in x2c-TZVPPall (quadruple zeta from K on) with added diffuse functions, and with no counterpoise correction. Open shells are unrestricted, and so is a singlet where that lowers it. Each species has the spin that is lowest in ωB97M-V, which is the main method. ωB97M(2) is a double hybrid.", "CCSD(T)": "On restricted Hartree–Fock orbitals, in x2c-TZVPPall, plus MP2's change on going to x2c-QZVPPall with added diffuse functions. Hf to Hg instead have cc-pwCVTZ-PP and cc-pwCVQZ-PP, with core potentials. The valence is correlated, with any shells just under it, and the rest is frozen. It isn't extrapolated to a complete basis.", "thermal_terms": "An ideal gas at 1 bar, of rigid rotors with PBE0-D3(BJ)'s unscaled harmonic vibrations. The entropy of modes under about 100 cm⁻¹ is damped by Grimme's formula. Only one conformer counts, so entropies and free energies of floppy molecules are rough. All the methods share these terms, and the spin–orbit shift.", "charges_and_bond_orders": "Intrinsic charges and spin populations come from the DFT code's own form of intrinsic atomic orbitals, and bond orders are Wiberg–Mayer indices in similar orbitals.", "spin_orbit_coupling": "Only degenerate radicals' first-order lowering is counted, from their PBE0 orbitals, or for a free atom from the DFT code's built-in PBE atom."}, "check_against_measurements": "This reaction counts as unchecked, as the check had too few cases like it. On 16 measured enthalpies of reductive elimination (of H2, CH4, SiH4 or a halogen, mostly from groups 13 and 14), ωB97M-V is off by a mean of 11 kJ/mol (3.7%), and passes the marks that were set beforehand.", "check_of_the_search": "Of 139 random reactions that were searched again, with 2.5 times the effort and other random starts, 0 of 263 species and 2 of 32 saddles came out over 4 kJ/mol lower. The largest fall in a barrier was 41 kJ/mol (13%). The reaction enthalpies moved by a mean of 0.1 kJ/mol (0.04%). That leaves out 1 whose repeat hadn't ended.", "products_less_reactants": {"enthalpy_at_298_K_kJ_per_mol": {"ωB97M-V": 102.1, "PBE0-D3(BJ)": 110.4, "r²SCAN-D4": 124.0, "ωB97M(2)": 101.7, "CCSD(T)": 100.0}, "agreement": "The 5 values agree on its sign. They span 24 kJ/mol, or 24% of ωB97M-V's.", "its_parts_kJ_per_mol": {"ωB97M-V electronic energy": 95.9, "spin–orbit shift": 0.0, "PBE0-D3(BJ) zero-point energy": 3.7, "heating to 298 K": 2.5}, "PBE0-D3(BJ)_entropy_at_298_K_J_per_mol_K": 126, "ωB97M-V_Gibbs_energy_at_1_bar_kJ_per_mol": {"298 K": 65, "500 K": 39, "700 K": 14}, "D3(BJ)_dispersion's_part_of_PBE0's_value_kJ_per_mol": 7.7}, "barrier": {"path": "One step, in the reactant's spin, in which a hydrogen moves from the centre to the ligand, which leaves. No other mechanism was searched, and one may be faster.", "search": "It's the lowest found in 24 tries with the learned potential OrbMol-v2, refined in PBE0-D3(BJ). Only the potential's own saddle, which lies close by, was followed downhill to both sides.", "check_against_measurements": "This reaction counts as unchecked, as the check had too few cases like it. A check on 9 measured activation energies (of β-hydride elimination from alkyls of B, Al and Ga, and of the decay of SiH4, Si2H6 and GeH4) missed its marks, as only 5 gave a saddle in PBE0. With ωB97M-V added for such saddles, 9 of the same cases give one, and ωB97M-V is off by a mean of 10 kJ/mol (6.3%), and most on Si2H6, whose saddle lies under its products. Its changes between like molecules are 83% off, and too few are clear for a verdict.", "from_the_separate_reactants_to_the_saddle_without_tunnelling": {"enthalpy_at_298_K_kJ_per_mol": {"ωB97M-V": 304.0, "PBE0-D3(BJ)": 284.6, "r²SCAN-D4": 275.5, "ωB97M(2)": 307.7, "CCSD(T)": 293.2}, "agreement": "The 5 values agree on its sign. They span 32 kJ/mol, or 11% of ωB97M-V's.", "its_parts_kJ_per_mol": {"ωB97M-V electronic energy": 309.9, "spin–orbit shift": 0.0, "PBE0-D3(BJ) zero-point energy": -6.3, "heating to 298 K": 0.4}, "PBE0-D3(BJ)_entropy_at_298_K_J_per_mol_K": 10, "ωB97M-V_Gibbs_energy_at_1_bar_kJ_per_mol": {"298 K": 301, "500 K": 299, "700 K": 298}, "D3(BJ)_dispersion's_part_of_PBE0's_value_kJ_per_mol": 0.3}, "saddle_in_PBE0-D3(BJ)": {"imaginary_wavenumber_cm⁻¹": 1228, "breaking": [{"bond": "Al–H", "length_Å": 1.578, "order": 0.76}, {"bond": "Al–C", "length_Å": 2.208, "order": 0.77}], "forming": [{"bond": "C–H", "length_Å": 1.738, "order": 0.2}], "moving_hydrogen's_intrinsic_charge_e": 0.01, "centre's_intrinsic_charge_e": 0.37, "atoms_Å": "Al 0.000 0.000 0.000; H 0.548 -0.588 1.363; H 0.098 1.353 -0.807; C 2.745 2.191 1.048; C 1.399 2.273 1.758; C 1.259 3.607 2.486; C 0.263 2.050 0.777; H 3.569 2.378 1.739; H 2.898 1.206 0.601; H 2.805 2.934 0.248; H 1.360 1.465 2.496; H 2.062 3.745 3.216; H 1.307 4.439 1.777; H 0.306 3.673 3.015; H 0.098 2.940 0.161; H -0.714 1.843 1.261"}}, "rates": {"method": "Transition-state theory for this one path, with no tunnelling or recrossing. It's capped where the step or its reverse would outrun the collisions of hard spheres 5 Å across. It's the forward rate alone, in the high-pressure limit, so a small molecule at a reactor's pressure can be far slower, and a surface far faster. The rates aren't checked against measurements, and an error of 10 kJ/mol changes one 8-fold at 300 °C. The methods share their entropies, whose error can be tenfold too, and isn't in the spread.", "200 °C": {"log10_of_the_rate_per_s": {"ωB97M-V": -20.1, "PBE0-D3(BJ)": -17.9, "r²SCAN-D4": -16.9, "ωB97M(2)": -20.5, "CCSD(T)": -18.9}, "spread_across_methods_in_powers_of_ten": 3.6, "in_ωB97M-V": {"set_by": "the saddle", "ΔH_kJ_per_mol": 304, "log10_of_the_prefactor_of_exp(−ΔH/RT)_per_s": 13.5}}, "300 °C": {"log10_of_the_rate_per_s": {"ωB97M-V": -14.1, "PBE0-D3(BJ)": -12.4, "r²SCAN-D4": -11.5, "ωB97M(2)": -14.5, "CCSD(T)": -13.1}, "spread_across_methods_in_powers_of_ten": 2.9, "in_ωB97M-V": {"set_by": "the saddle", "ΔH_kJ_per_mol": 303, "log10_of_the_prefactor_of_exp(−ΔH/RT)_per_s": 13.5}}, "400 °C": {"log10_of_the_rate_per_s": {"ωB97M-V": -10.0, "PBE0-D3(BJ)": -8.5, "r²SCAN-D4": -7.8, "ωB97M(2)": -10.2, "CCSD(T)": -9.1}, "spread_across_methods_in_powers_of_ten": 2.5, "in_ωB97M-V": {"set_by": "the saddle", "ΔH_kJ_per_mol": 303, "log10_of_the_prefactor_of_exp(−ΔH/RT)_per_s": 13.5}}}, "species": [{"species": "AlH2(iBu)", "name": "dihydrido(isobutyl)aluminium", "formula": "C4H11Al", "spin": "singlet", "starts_relaxed": {"by the learned potential": 32, "by DFT, until clearly higher": 3}, "in_PBE0-D3(BJ)": {"bonds_to_the_centre": [{"ligand": "H", "count": 2, "distances_Å": {"Al–H": 1.59}, "bond_order": 0.93, "relaxed_force_constant_N_per_m": 206, "ligand's_intrinsic_charge_e": -0.23}, {"ligand": "iBu", "count": 1, "distances_Å": {"Al–C": 1.962}, "bond_order": 0.85, "relaxed_force_constant_N_per_m": 218, "ligand's_intrinsic_charge_e": -0.34}], "angles_degrees": {"C–Al–H": [118, 124], "H–Al–H": [118]}, "centre's_charge_e": {"intrinsic": 0.8, "Bader": 2.24}, "dipole_moment_D": 1.02, "highest_filled_level_eV": -7.48, "orbital_gap_eV": 6.21, "zero_point_energy_kJ_per_mol": 351.4, "entropy_at_298_K_J_per_mol_K": 355, "strongest_harmonic_infrared_bands_[cm⁻¹,km/mol]": [[698, 156], [795, 288], [1897, 421], [3100, 74], [3114, 61]], "atoms_Å": "Al 0.000 0.000 0.000; H -1.290 0.270 -0.889; H 0.367 -1.505 0.359; C 3.327 0.465 0.690; C 2.298 1.292 1.448; C 1.933 0.625 2.765; C 1.055 1.544 0.593; H 3.608 0.946 -0.250; H 4.236 0.322 1.278; H 2.929 -0.528 0.456; H 2.761 2.259 1.684; H 1.207 1.220 3.324; H 1.495 -0.364 2.590; H 2.811 0.485 3.400; H 1.326 2.101 -0.315; H 0.361 2.212 1.122"}}, {"species": "AlH", "name": "aluminium monohydride", "formula": "HAl", "spin": "singlet", "spins_tried": ["singlet", "triplet"], "starts_relaxed": {"by the learned potential": 14, "by DFT, until clearly higher": 2}, "in_PBE0-D3(BJ)": {"bonds_to_the_centre": [{"ligand": "H", "count": 1, "distances_Å": {"Al–H": 1.665}, "bond_order": 0.94, "relaxed_force_constant_N_per_m": 153, "ligand's_intrinsic_charge_e": -0.26}], "centre's_charge_e": {"intrinsic": 0.26, "Bader": 0.78}, "dipole_moment_D": 0.12, "highest_filled_level_eV": -5.83, "orbital_gap_eV": 4.01, "zero_point_energy_kJ_per_mol": 9.8, "entropy_at_298_K_J_per_mol_K": 188, "strongest_harmonic_infrared_bands_[cm⁻¹,km/mol]": [[1635, 704]], "atoms_Å": "Al 0.000 0.000 0.000; H -1.273 0.524 0.938"}}, {"species": "isobutane", "name": "isobutane", "formula": "C4H10", "smiles": "CC(C)C", "spin": "singlet"}], "run_times": ["search over shapes, conformers and spins, with the learned potential OrbMol-v2, 3 runs (2 to 16 atoms): 13 to 86 s each on 4 vCPUs (AMD EPYC, Intel Xeon).", "PBE0-D3(BJ) relaxations and vibrations, in the DFT code, 3 runs (2 to 16 atoms): 14 to 209 s each on 4 vCPUs (AMD EPYC).", "single points in four functionals, with PBE0's charges and bond orders, in the DFT code, 4 runs (2 to 16 atoms): 17 to 288 s each on 4 vCPUs (AMD EPYC).", "CCSD(T) in a triple-zeta basis, and MP2 in a quadruple-zeta one, in the DFT code, 3 runs (14 to 16 atoms): 26 to 59 s each on 16 vCPUs (AMD EPYC).", "CCSD(T) in a triple-zeta basis, and MP2 in a quadruple-zeta one, in the DFT code (2 atoms): 6 s on 4 vCPUs (AMD EPYC).", "search for the saddle point, with the learned potential OrbMol-v2 (16 atoms): 235 s on 4 vCPUs (AMD EPYC).", "PBE0-D3(BJ) saddle search and vibrations, in the DFT code (16 atoms): 146 s on 4 vCPUs (AMD EPYC)."]}